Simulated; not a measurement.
{"formula": "Mg3Ga2Se6", "space_group": "R3", "property": "dielectric response", "method": {"name": "r²SCAN perturbation theory for the field, and r²SCAN+rVV10 finite displacements for the vibrations, at 0 K", "program": "dft", "known_error": "In our tests against measurements, in r²SCAN, electronic permittivities of main-group and closed-shell compounds were typically 4% too high (65 crystals), and static ones under 20 were 4% off (85, mostly measured at room temperature)."}, "notes": ["The indices and the reflectance, at normal incidence, hold well below the gap and above the vibrations, and the polarisability is by Clausius and Mossotti's relation. A single permittivity is a mean over directions, and the single index and the reflectance follow from the mean electronic permittivity. The principal indices are listed lowest first, and the birefringence is their spread.", "Tensors have x along a and y in the plane of a and b, and a Born tensor is that of the atom at its site's listed position, with a row for each direction of the field. An element's sites are numbered in the structure's order.", "The listed frequencies are harmonic, at Γ and transverse, with each degenerate set given once. Stability away from Γ wasn't calculated.", "The static permittivity is for a cell that keeps its shape, so it leaves out any part from a piezoelectric strain.", "The remaining notes are on the crystal's structure and ground state.", "The gap in r²SCAN+rVV10 is typically 20 to 30% too narrow, by our tests."], "structure": {"cell": {"a": 7.1, "c": 19.692}, "sites": [["Mg", "9b", 0.0051, 0.3132, 0], ["Ga", "3a", 0, 0, 0.1685], ["Ga", "3a", 0, 0, 0.5043], ["Se", "3a", 0, 0, 0.2913], ["Se", "3a", 0, 0, 0.628], ["Se", "3a", 0, 0, 0.9449], ["Se", "9b", 0.0167, 0.3346, 0.1316]], "relaxed_in": "r²SCAN+rVV10", "starting_structure": "a calculated one, made by putting other elements into a structure from the Materials Project or the Crystallography Open Database and relaxing it with the learned potential PET-OMat"}, "values": {"static_permittivity": 8.13, "electronic_permittivity": 5.23, "ionic_permittivity": 2.89, "refractive_index": 2.29, "principal_refractive_indices": [2.277, 2.293, 2.293], "birefringence": 0.016, "reflectance_below_the_gap": 0.153, "electronic_polarisability_Å3_per_formula_unit": 40.0, "static_permittivity_tensor": [[8.04, 0, 0], [0, 8.04, 0], [0, 0, 8.31]], "electronic_permittivity_tensor": [[5.26, 0, 0], [0, 5.26, 0], [0, 0, 5.19]], "born_charges_e": [{"site": "Mg", "mean": 1.91, "tensor": [[1.8, -0.03, 0.32], [-0.05, 1.81, 0.03], [0.21, -0.27, 2.12]]}, {"site": "Ga1", "mean": 2.62, "tensor": [[2.72, 0.72, 0], [-0.72, 2.72, 0], [0, 0, 2.41]]}, {"site": "Ga2", "mean": 2.6, "tensor": [[2.72, -0.71, 0], [0.71, 2.72, 0], [0, 0, 2.37]]}, {"site": "Se1", "mean": -1.87, "tensor": [[-1.66, -0.04, 0], [0.04, -1.66, 0], [0, 0, -2.28]]}, {"site": "Se2", "mean": -1.88, "tensor": [[-1.73, 0.07, 0], [-0.07, -1.73, 0], [0, 0, -2.19]]}, {"site": "Se3", "mean": -1.72, "tensor": [[-1.89, -0.05, 0], [0.05, -1.89, 0], [0, 0, -1.37]]}, {"site": "Se4", "mean": -1.83, "tensor": [[-1.16, -0.01, -0.41], [0, -2.55, -0.08], [-0.32, 0.01, -1.77]]}], "infrared_active_frequencies_cm-1": [53, 65, 73, 79, 101, 111, 115, 171, 184, 198, 228, 229, 235, 236, 260, 268, 276, 279, 336, 348], "permittivity_that_each_adds": [0.03, 0.14, 0.14, 0.0, 0.14, 0.01, 0.05, 0.0, 0.0, 0.01, 0.07, 0.71, 0.01, 0.49, 0.32, 0.08, 0.25, 0.19, 0.2, 0.04], "other_optical_frequencies_cm-1": [], "highest_polar_longitudinal_frequency_cm-1": 356}, "ground_state": {"method": "r²SCAN+rVV10", "program": "dft", "energy_above_hull_meV_per_atom": 55, "magnetic_order": "none"}, "notes_on_the_results": {"notes": ["Of the 2.89 that the ions add to the mean permittivity, 0.71 comes from the vibration at 229 cm⁻¹ (kinetic energy 51% Ga and 49% Se), 0.49 from that at 236 cm⁻¹ (53% Ga and 42% Se) and 0.32 from that at 260 cm⁻¹ (75% Mg and 22% Se). The lowest vibration that adds 0.1 or more is at 65 cm⁻¹ (81% Se and 14% Ga), and adds 0.14. The polar vibrations' mean frequency, weighted by what each adds and taken over inverse squares, is 156 cm⁻¹. That leaves out those under 65 cm⁻¹, which together add only 0.03.", "The lowest optical vibration's kinetic energy is 71% Se, 15% Ga and 14% Mg, and the highest one's 90% Mg."]}, "run_times": {"this_property": ["r²SCAN+rVV10 finite-difference Γ-point phonons with their ground state (11 atoms, 4×4×4 k-mesh): 58 s on 16 vCPUs (AMD EPYC).", "r²SCAN DFPT permittivity and Born charges with their ground state (11 atoms, 4×4×4 k-mesh, further k-points of its own for the field's response): 25 s on 16 vCPUs (AMD EPYC).", "Together these used 22 vCPU-minutes."]}}